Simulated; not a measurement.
{"formula": "KZr2F8", "space_group": "C2/m", "property": "plasma frequency and Fermi velocity", "method": {"name": "r²SCAN", "program": "The DFT code and BoltzTraP2 26.3.1", "known_error": "In our tests on 28 metals, its plasma frequencies missed the measured ones by 13% in the median and were mostly too high, most of all in the magnets Fe and FeSn, at 1.7 and 2.6 times the measured."}, "notes": ["BoltzTraP2 interpolated the bands from 1163 irreducible k-points. The sums over the Fermi surface are at 300 K, without spin–orbit coupling. The plasma frequency is Drude's, unscreened. All electrons are taken to have one mean free path λ, which isn't calculated. Correlations that make electrons heavier are left out.", "These are the figures of the magnetic order that is given, and can change much with that order.", "The remaining notes are on the crystal's structure and ground state.", "Without a U, r²SCAN can turn an insulating oxide or halide with moments into a metal.", "r²SCAN can give a metal moments that are too large, or that the real one lacks, and can choose the wrong order."], "caution": "The crystal's structure or ground state is in some doubt; see the notes after the results.", "values": {"plasma_frequency_eV": 1.17, "rms_fermi_velocity_1e5_m_per_s": 1.59, "resistivity_times_mean_free_path_1e-16_ohm_m2": 59.3, "lowest_plasma_frequency_eV": 0.37, "highest_plasma_frequency_eV": 1.83, "resistivity_times_mean_free_path_along_best_axis_1e-16_ohm_m2": 24.7, "resistivity_times_mean_free_path_along_worst_axis_1e-16_ohm_m2": 522, "spin_polarisation_of_current_percent": 100}, "structure": {"cell": {"a": 6.701, "b": 10.097, "c": 4.158, "beta": 100.55}, "sites": [["K", "2a", 0, 0, 0], ["Zr", "4h", 0, 0.3203, 0.5], ["F", "4g", 0, 0.2664, 0], ["F", "4i", 0.4066, 0, 0.2332], ["F", "8j", 0.1908, 0.1432, 0.5659]], "relaxed_in": "r²SCAN", "starting_structure": "a calculated one from the Alexandria database"}, "ground_state": {"method": "r²SCAN", "program": "dft", "energy_above_hull_meV_per_atom": 25, "magnetic_order": "ferromagnetic", "kind_of_order_is_decided_in_this_method": false}, "notes_on_the_results": {"notes": ["The plasma frequency is 1.83 eV at 3° from c, 0.80 at 3° from the normal to the bc plane and 0.37 along b, with a root mean square of 1.17.", "The resistivity times λ is 24.7 × 10⁻¹⁶ Ω m² along c, 122 normal to the bc plane and 522 along b, with a harmonic mean of 59.3.", "The mean plasma frequency is 1.17 eV for the majority spin and 0.00 eV for the minority spin, which add in squares. In these sums the two spins have 0.26 and 0.00 states per eV and atom. With one relaxation time, the current's spin polarisation is 100%, in favour of the majority spin.", "The remaining notes are on the crystal's structure and ground state.", "The magnetic order is undecided, since the lowest states are too close to rank with confidence.", "The ground state's Fermi level lies about 0.6 eV above a gap of about 5.8 eV, with 1 electron between them for every 11 atoms."]}, "run_times": {"this_property": ["r²SCAN single point with band energies, 5 runs (11 atoms, 720 k-points, spin-polarised): from 23 s (bands at 160 k-points) to 85 s (bands at 320 k-points) on 16 vCPUs, summing to 3.9 min.", "BoltzTraP2, band interpolation and Boltzmann transport, 3 runs (11 atoms, 2 bands): from 3 s (160 irreducible k-points) to 7 s (1,163 irreducible k-points) on 4 vCPUs (AMD EPYC), summing to 13 s.", "Together these used 62 vCPU-minutes."]}}